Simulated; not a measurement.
{"formula": "V2ZnAl", "space_group": "P4/mmm", "property": "plasma frequency and Fermi velocity", "method": {"name": "r²SCAN", "program": "The DFT code and BoltzTraP2 26.3.1", "known_error": "In our tests on 28 metals, its plasma frequencies missed the measured ones by 13% in the median and were mostly too high, most of all in the magnets Fe and FeSn, at 1.7 and 2.6 times the measured."}, "notes": ["BoltzTraP2 interpolated the bands from 180 irreducible k-points. The sums over the Fermi surface are at 300 K, without spin–orbit coupling. The plasma frequency is Drude's, unscreened. All electrons are taken to have one mean free path λ, which isn't calculated. Correlations that make electrons heavier are left out.", "These are the figures of the magnetic order that is given, and can change much with that order.", "The remaining notes are on the crystal's structure and ground state.", "r²SCAN can give a metal moments that are too large, or that the real one lacks, and can choose the wrong order.", "r²SCAN's large moments on V made several metals' volumes over 5% too large in our tests."], "values": {"plasma_frequency_eV": 3.58, "rms_fermi_velocity_1e5_m_per_s": 4.69, "resistivity_times_mean_free_path_1e-16_ohm_m2": 19.2, "lowest_plasma_frequency_eV": 3.15, "highest_plasma_frequency_eV": 3.77, "resistivity_times_mean_free_path_along_best_axis_1e-16_ohm_m2": 19.1, "resistivity_times_mean_free_path_along_worst_axis_1e-16_ohm_m2": 19.4}, "structure": {"cell": {"a": 3.736, "c": 4.069}, "sites": [["V", "2e", 0, 0.5, 0.5], ["Zn", "1a", 0, 0, 0], ["Al", "1c", 0.5, 0.5, 0]], "relaxed_in": "r²SCAN", "starting_structure": "a calculated one from the Alexandria database"}, "ground_state": {"method": "r²SCAN", "program": "dft", "energy_above_hull_meV_per_atom": 0, "magnetic_order": "antiferromagnetic"}, "notes_on_the_results": {"notes": ["The plasma frequency is 3.77 eV in the ab plane and 3.15 along c, with a root mean square of 3.58. On their own k-mesh, these sums have 0.32 states per eV and atom at the Fermi level.", "The resistivity times λ is 19.1 × 10⁻¹⁶ Ω m² in the ab plane and 19.4 along c, with a harmonic mean of 19.2."]}, "run_times": {"this_property": ["r²SCAN single point with band energies, 3 runs (8 atoms, 768 k-points, spin-polarised): from 10 s (bands at 75 k-points) to 15 s (bands at 320 k-points) on 16 vCPUs (AMD EPYC), summing to 35 s.", "BoltzTraP2, band interpolation and Boltzmann transport, 2 runs (8 atoms): 5 s (8 bands, 75 irreducible k-points) and 5 s (6 bands, 180 irreducible k-points) on 4 vCPUs (AMD EPYC).", "Together these used 10 vCPU-minutes."]}}